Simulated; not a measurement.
{"formula": "TiFe2Co", "space_group": "F-43m", "property": "magnetic moments under pressure", "method": {"name": "r²SCAN, from cells of slightly less and more volume with the shape and atoms relaxed, at 0 K", "program": "dft", "known_error": "In our tests of r²SCAN on three strongly magnetic metals, the net moment's fall with pressure was within 12% of the measured one in two of them, but three times too small in YFe₂, and in 29 crystals whose d ln m/d ln V was 1 or more, another meta-GGA found no magnetic order in half, and typically differed by a factor of two in the rest."}, "notes": ["The remaining notes are on the crystal's structure and ground state.", "r²SCAN puts the magnetic metals Cr, Fe and Co too low in energy beside many of their compounds, so one that has been made can seem unstable, most of all where that element is among its competing phases.", "r²SCAN can give a metal moments that are too large, or that the real one lacks, and can choose the wrong order."], "values": {"log_moment_slope_with_log_volume": 1.26, "hydrostatic_bulk_modulus_GPa": 161}, "structure": {"cell": {"a": 5.812}, "sites": [["Ti", "4a", 0, 0, 0], ["Fe", "4b", 0.5, 0.5, 0.5], ["Fe", "4c", 0.25, 0.25, 0.25], ["Co", "4d", 0.75, 0.75, 0.75]], "relaxed_in": "r²SCAN", "starting_structure": "a calculated one from the Open Quantum Materials Database"}, "ground_state": {"method": "r²SCAN", "program": "dft", "energy_above_hull_meV_per_atom": 40, "magnetic_order": "ferrimagnetic"}, "notes_on_the_results": {"notes": ["With 2% less and more volume (steps of 0.02 in ln V), and the shape and atoms relaxed, in the same magnetic order, the pressure changes by +3.41 and −3.01 GPa, which is a bulk modulus of 161 GPa.", "The integral of the spin density's size, which is 2.03 μB per atom, changes by −2.44% when squeezed and by +2.61% when stretched, so d ln m/d ln V is 1.26. The net moment changes by −0.041 and +0.063 μB per formula unit."]}, "run_times": {"this_property": ["r²SCAN relaxation in a fixed cell, 3 runs (4 atoms, 16×16×16 k-mesh, spin-polarised, 1 step): 6 to 10 s each on 16 vCPUs (Intel Xeon), summing to 25 s."]}}